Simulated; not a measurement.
{"step": "Mo((CH3)3CN)2Cl2* → Mo(CH3C(CH2)(CH3)N)((CH3)3CN)Cl2* + H*", "face": "Mo(110)", "about": "Part of a network of reactions for the thermal atomic layer deposition of Mo on itself. The slab was cut from the crystal at rev-vdW-DF2's lattice (a = 3.149 Å), and is 6.7 Å thick, with its lowest 50% of atoms held. In rev-vdW-DF2's tests of this slab with Cl, CO and an adatom, a finer k-mesh than the energies' moved an energy of adsorption by up to 0.03 eV (1.5%), a wider cell (where the site was the same) by 0.02 eV (0.8%), and more held layers by 0.02 eV (0.9%), where the percentages are of those energies' mean size. ", "method": "Plane-wave PAW DFT in our DFT code. rev-vdW-DF2 made the structures and vibrations, from starts that learned potentials proposed, and r²SCAN+rVV10, optB88-vdW and RPBE are single points on those structures. optB88-vdW is close kin to rev-vdW-DF2, so their agreement shows little, and RPBE has no dispersion, so it binds large fragments too weakly. A star marks what is adsorbed. Each fragment is alone in its cell on a clean face, where a film that grows is crowded and rough. Energies are electronic, with no zero-point energy unless they say so. The slab is Mo100, with its lowest 50 atoms held, in a cell of 1.75 nm² by 25 Å, with a dipole correction. Its k-mesh is 2×2 shifted for structures and 3×3 for energies, which are extrapolated from a Gaussian smearing of 0.2 eV. Each energy had a search for lower electronic states. rev-vdW-DF2's also tested for a magnet, and the other methods have spin only where it found one. Wavenumbers are with the slab held still, so by the reduced mass the stretch of a bond to one of its atoms is too low, by up to about half where that atom is much the lighter. Reactants and products are each at their lowest found, and apart, from runs that aren't among those timed here. For a metal complex that any cycle doses, a whole silane, H2, O2, O3 and N2O, that is only among the forms in which it lands from the gas. Free molecules and solids were relaxed in rev-vdW-DF2 too, in cells and meshes of their own, and each method has one cutoff for them and the slab. Atoms count as bonded within 1.22 times the sum of their covalent radii plus 0.1 Å, and hollows of different stacking aren't told apart.", "search": "The learned potential PET-MAD began 18 scans and 40 guesses with the bonds half made, and refined the lowest, which it also tried at 24 other places. Another learned potential climbed from 32 copies of the lowest tops. A second search began from a low pose of Mo((CH3)3CN)2Cl2* that DFT had relaxed. DFT tried 6 of the lowest paths, and a lower one may exist. Moves between sites and conformers are taken to be faster than the step. One calculator jumped between all these structures, which is the likely cause of any warning on its trajectory's energy.", "known_errors": ["Against 15 barriers of small molecules on Ru, Rh, Ir and NiAl, derived from measurements (three are those of functionals that match molecular beams, one of them RPBE), the mean absolute error was 0.41 eV (46% of the mean size) in rev-vdW-DF2, 0.50 (55%) in r²SCAN+rVV10, 0.35 (39%) in optB88-vdW and 0.16 (18%) in RPBE. On average rev-vdW-DF2 put the 7 from the gas 0.56 eV (77%) too low, the 5 splittings on the surface 0.29 eV (31%) too low and the 3 recombinations 0.28 eV (22%) too high. In rev-vdW-DF2, 29 differences between them of over 0.2 eV (0.87 on average) were 58% off, and 86% had the right sign. So rev-vdW-DF2 missed our pass mark (0.2 eV and 25%, with differences under 50% off and 85% right in sign). RPBE met it. Trends between faces are barely tested. No measured case had a halogen, a precursor or a large ligand, or was on Mo or a silicide.", "In all 26 whole reactions that were checked against tabulated enthalpies (of metal halides, carbonyls and RuO₄), all four methods put the way from the gaseous precursor to the film too far uphill, by a mean 1.6 to 1.9 eV a molecule (47% to 57% of the mean size). Their spread doesn't show this error, and how it's shared among the steps is unknown.", "A random 162 steps were searched again on PET-MAD alone, about three times as hard and from another seed. In rev-vdW-DF2 its top was over 0.1 eV lower (about 14% of a typical barrier) in 24, and that much higher in 11. Only 10 of the lower ones were converged saddles that lead to the products, and those were at most 0.5 eV lower.", "As a test of the program alone, VASP made r²SCAN+rVV10 single points on the same structures for 1099 steps of smaller fragments without spin. Its barriers differed from our DFT code's by a mean 0.004 eV (0.6% of their mean size), and by at most 0.03."], "outcome": "The top is a saddle that was converged on DFT's forces, with a negative curvature along its mode. DFT relaxations from its two sides gave the structures before and after it. Those could stop at 0.05 eV/Å, so either may be a shelf and no true minimum.", "top_above_the_reactants_eV": {"rev-vdW-DF2": 0.7, "r²SCAN+rVV10": 0.73, "optB88-vdW": 0.81, "RPBE": 0.86, "range": "0.16 eV, 21% of their mean size (0.11 eV without RPBE)"}, "top_above_the_free_molecule_eV": {"rev-vdW-DF2": -4.83, "r²SCAN+rVV10": -5.39, "optB88-vdW": -4.73, "RPBE": -1.46, "range": "3.93 eV, 96% of their mean size (0.66 eV without RPBE)", "signs": "agree"}, "reaction_energy_eV": {"rev-vdW-DF2": -0.76, "r²SCAN+rVV10": -0.9, "optB88-vdW": -0.55, "RPBE": -0.08, "range": "0.82 eV, 143% of their mean size (0.35 eV without RPBE)", "signs": "agree"}, "rates": {"about": "By transition-state theory, at kT/h over the highest in free energy of the top and the two sides, with no tunnelling, diffusion or count of equivalent paths. Where two fragments meet, a constant is per site, and is to be multiplied by both coverages. The adsorbate's atoms vibrate harmonically on a rigid slab, with imaginary modes and those under 50 cm⁻¹ raised to that, which understates the entropy of what is loosely bound.", "°C": [200, 300, 400], "forward": {"rev-vdW-DF2_zero_point_change_to_the_top_eV": -0.19, "rev-vdW-DF2_prefactor_over_the_top_at_300_°C_per_s": "3.8e+12", "log10_rate_constant_per_s": {"rev-vdW-DF2": [7.0, 8.0, 8.8], "r²SCAN+rVV10": [6.7, 7.8, 8.5], "optB88-vdW": [5.9, 7.1, 8.0], "RPBE": [5.3, 6.6, 7.6], "range": [1.7, 1.4, 1.2], "range_without_RPBE": [1.1, 0.9, 0.8]}}, "backward": {"rev-vdW-DF2_zero_point_change_to_the_top_eV": -0.01, "rev-vdW-DF2_prefactor_over_the_top_at_300_°C_per_s": "7.3e+13", "log10_rate_constant_per_s": {"rev-vdW-DF2": [-1.7, 1.1, 3.1], "r²SCAN+rVV10": [-3.5, -0.4, 1.8], "optB88-vdW": [-0.6, 2.0, 3.8], "RPBE": [3.9, 5.7, 6.9], "range": [7.4, 6.1, 5.1], "range_without_RPBE": [2.9, 2.4, 2.0]}}, "from_the_gas": {"about": "Of an ideal gas that is trapped at every collision, and then either leaves or takes this step, on 15 sites a nm².", "collisions_per_site_and_s_at_10_Pa": [4600.0, 4200.0, 3900.0], "log10_chance_per_collision": {"rev-vdW-DF2": [0.0, 0.0, 0.0], "r²SCAN+rVV10": [0.0, 0.0, 0.0], "optB88-vdW": [0.0, 0.0, 0.0], "RPBE": [0.0, 0.0, 0.0], "range": [0.0, 0.0, 0.0], "range_without_RPBE": [0.0, 0.0, 0.0]}}}, "in_rev-vdW-DF2": {"apart": {"Mo((CH3)3CN)2Cl2*": "Mo to 3 Mo; N to 1 Mo (×2); Cl to 3 Mo (×2)", "Mo(CH3C(CH2)(CH3)N)((CH3)3CN)Cl2*": "Mo to 4 Mo; C to 2 Mo; H to 1 Mo; N to 3 Mo; N to 2 Mo; Cl to 3 Mo; Cl to 2 Mo", "H*": "H to 3 Mo"}, "along_the_path": {"before": {"eV_against_the_top_on_the_structures_mesh": -0.69, "parting_C2–H4_Å": 1.11, "bonded": "Mo to 3 Mo; N to 1 Mo (×2); Cl to 3 Mo (×2)"}, "top": {"eV_against_the_top_on_the_structures_mesh": 0.0, "parting_C2–H4_Å": 1.44, "bonded": "Mo to 3 Mo; C to 1 Mo; H to 1 Mo (×2); N to 1 Mo (×2); Cl to 3 Mo (×2)"}, "after": {"eV_against_the_top_on_the_structures_mesh": -1.21, "parting_C2–H4_Å": 2.92, "bonded": "Mo to 3 Mo; C to 2 Mo; H to 1 Mo; H to 3 Mo; N to 1 Mo (×2); Cl to 3 Mo (×2)"}}, "at_the_top": {"bonds_to_the_slab_Å": {"Mo1–Mo(s)": [2.56, 2.66, 2.71], "C2–Mo(s)": [2.45], "H3–Mo(s)": [2.05], "H4–Mo(s)": [1.82], "N15–Mo(s)": [1.99], "N29–Mo(s)": [1.99], "Cl30–Mo(s)": [2.55, 2.7, 2.81], "Cl31–Mo(s)": [2.61, 2.66, 2.96]}, "own_bonds_Å": {"C2–H3": 1.15, "C2–C6": 1.55, "C6–C7": 1.54, "C6–C11": 1.54, "Mo1–N15": 1.94, "C6–N15": 1.46, "C16–C20": 1.54, "C20–C21": 1.53, "C20–C25": 1.53, "Mo1–N29": 1.94, "C20–N29": 1.47, "Mo1–Cl30": 2.8, "Mo1–Cl31": 2.74}, "bader_charge_e": -2.1, "bader_charges_e": {"Mo1": 1.06, "C2": -0.23, "C6": 0.38, "C7": 0.02, "C11": 0.01, "N15": -1.14, "C16": 0.0, "C20": 0.36, "C21": 0.01, "C25": 0.02, "N29": -1.13, "Cl30": -0.63, "Cl31": -0.63}, "work_function_eV": {"clean": 4.84, "with_it": 3.91}, "d_band_centre_of_the_bonded_atoms_when_clean_eV": -0.2, "largest_move_of_a_slab_atom_Å": 0.23, "wavenumbers_cm-1": "1137i 55 60 67 71 86 98 111 131 137 147 159 168 178 181 189 207 211 219 229 233 255 271 272 278 289 298 350 353 384 399 464 483 493 507 573 614 640 715 771 800 885 894 895 908 917 971 974 987 997 1003 1052 1101 1152 1157 1164 1188 1193 1200 1320 1331 1333 1354 1357 1394 1395 1408 1410 1418 1419 1430 1434 1442 1443 1444 1699 2407 2841 2852 2894 2907 2920 2926 2963 2968 2979 2983 2994 2999 3010 3013 3015 3016", "structure_Å": "Mo1 0.00 0.00 2.12; C2 -0.38 -4.37 2.25; H3 -1.51 -4.25 2.02; H4 0.46 -5.33 1.59; H5 -0.45 -5.17 3.00; C6 0.06 -3.08 3.00; C7 -0.92 -2.82 4.16; H8 -0.90 -3.66 4.88; H9 -0.63 -1.91 4.70; H10 -1.94 -2.70 3.78; C11 1.48 -3.27 3.54; H12 1.77 -2.40 4.16; H13 2.20 -3.37 2.72; H14 1.55 -4.17 4.17; N15 0.02 -1.94 2.08; C16 1.67 0.84 4.65; H17 0.76 1.47 4.63; H18 2.21 1.07 5.58; H19 1.38 -0.22 4.69; C20 2.55 1.12 3.42; C21 2.92 2.61 3.38; H22 3.59 2.82 2.52; H23 2.02 3.25 3.28; H24 3.46 2.90 4.29; C25 3.82 0.28 3.47; H26 4.48 0.50 2.61; H27 4.40 0.50 4.38; H28 3.59 -0.80 3.44; N29 1.78 0.76 2.21; Cl30 -0.77 2.70 2.11; Cl31 -2.73 -0.14 2.18; Mo(s) -1.06 0.90 -0.03; Mo(s) -0.14 -1.74 0.11; Mo(s) 1.73 0.87 0.22; Mo(s) 0.73 -4.37 0.07; Mo(s) -1.98 -4.25 0.03; Mo(s) -2.04 3.49 0.05; Mo(s) 0.76 3.43 0.01; Mo(s) -3.84 0.88 0.05; Mo(s) -2.88 -1.71 0.03"}}, "notes": ["Whatever has over nine atoms other than H is in a wider cell than the rest. Each energy is taken against its own cell's clean slab."], "doubts": ["Some of these results are doubtful; see the notes after them."], "notes_on_the_results": {"doubts": ["On PET-MAD the molecule broke as it landed in 58 of 112 tries, so it probably also has a faster way to split than this one."]}, "run_times": ["a search for a fragment's poses with the learned potential PET-MAD (131 atoms): 2,173 s on 16 vCPUs (AMD EPYC).", "a search for a step's saddles with the learned potential PET-MAD, 2 runs (131 atoms): 1,080 to 1,814 s each on 16 vCPUs (AMD EPYC).", "rev-vdW-DF2 search for a saddle and its ends in our DFT code, with the learned potential PET-MAD choosing the steps, 3 runs (131 atoms): 1,910 to 3,968 s each on 16 vCPUs (AMD EPYC).", "rev-vdW-DF2 relaxation of a slab in our DFT code (100 atoms): 112 s on 16 vCPUs (AMD EPYC).", "rev-vdW-DF2 single point on a slab in our DFT code, with a search for lower electronic states, 3 runs (100 to 131 atoms): 64 to 626 s each on 16 vCPUs (AMD EPYC).", "r²SCAN+rVV10 single point on a slab in our DFT code, with a search for lower electronic states, 2 runs (100 to 131 atoms): 253 to 348 s each on 16 vCPUs (AMD EPYC).", "optB88-vdW single point on a slab in our DFT code, with a search for lower electronic states, 2 runs (100 to 131 atoms): 78 to 220 s each on 16 vCPUs (AMD EPYC).", "RPBE single point on a slab in our DFT code, with a search for lower electronic states, 2 runs (100 to 131 atoms): 63 to 172 s each on 16 vCPUs (AMD EPYC).", "searches for saddles and their ends with a learned potential, and not DFT (131 atoms): 27 s on one shared H100.", "rev-vdW-DF2 force constants of an adsorbate by finite differences in our DFT code, 6 runs (131 atoms): 1,284 to 5,947 s each on 16 vCPUs (AMD EPYC, Intel Xeon)."]}